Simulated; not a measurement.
{"material": "GaS on PtSe₂", "family": "stacked monolayers of unlike semiconductors", "design": {"first": "PtSe2", "second": "GaS"}, "what": "The band offsets of one monolayer on another. The barrier for an electron is the second sheet's conduction edge less the first's, and for a hole the first's valence edge less the second's. Where a sheet's two faces are of different elements, the one named last faces the other sheet. A polar sheet's free structure may be given either way up. No sheet's stability was tested. Structures are Cartesian, in Å.", "method": "Each free sheet is relaxed in r²SCAN+rVV10 within its structure type, after a rough relaxation in PBEsol. Its band edges against the vacuum are HSE06's, with r²SCAN's shift by spin–orbit coupling. A slightly strained common cell, relaxed in r²SCAN+rVV10, adds the dipole that joining makes. It stands for a twisted or incommensurate stack, on which the spacing and binding depend. The sheets' mixing of states and screening of each other are left out, as are excitons, and an alloy is one ordered cell. All is in VASP, without spin polarisation.", "check_against_measurements": {"summary": "No barrier for electrons was scored against a measurement in this family. Five between dichalcogenides of Mo, W or Pt were missed by 0.07 eV on average (Baranowski 2017, Li 2021, Catanzaro 2023, Zhao 2024, Zhang 2025). The one that was found for another sheet, from MoS₂ into BN, is converted from two measurements for holes that disagree (Xing 2020, Huberich 2026), and the calculation is 1.3 eV under their mean. The barrier for holes failed its check, mostly through doubtful measurements that it missed by up to 2.8 eV, as from WSe₂ into SnS₂ (Zribi 2019). It was 0.4 to 0.5 eV too small into BN from three dichalcogenides (Ulstrup 2019, Sushko 2020, Magorrian 2022), and 0.4 too large from MoSe₂ into PbI₂ (Xiao 2020). From WS₂ into GaS it is 0.97 eV, against 0.58 for stoichiometric GaS and 0.92 for a sulphur-poor film (Lu 2021). The least change below is a guess from those misses. No binding energy was checked.", "properties": {"barrier for electrons": {"bar": "unchecked", "least_change_taken_as_resolved": "0.6 eV"}}, "failed": {"barrier for holes": "an error in a change of 1.12 eV, against a bar of 0.35 and 1.07 for predicting no change, mostly through three doubtful measurements among nine"}}, "caution": "Some of these results are doubtful; see the notes after them.", "first": {"name": "PtSe2", "formula": "PtSe2", "structure_type": "octahedra, like CdI₂", "edges_against_the_facing_vacuum_eV": {"r2SCAN": {"valence": -5.928, "conduction": -4.34}, "HSE06": {"valence": -6.099, "conduction": -4.167}, "HSE06_with_spin_orbit_shift": {"valence": -5.895, "conduction": -4.154}}, "edges_in_this_cell's_zone": ["Γ", "0.49 Å⁻¹ from Γ"], "gap_eV": 1.741, "least_direct_gap_eV": 2.075, "vacuum_rise_from_far_to_facing_side_eV": 0.0, "before_relaxing": {"symbols": ["Se", "Pt", "Se"], "cell": [[3.6608, 0.0, 0.0], [-1.8304, 3.170346, 0.0], [0.0, 0.0, 16.888908]], "positions": [[-0.0, 2.113564, 7.0], [0.0, 0.0, 8.444454], [1.8304, 1.056782, 9.888908]]}, "relaxed": {"symbols": ["Se", "Pt", "Se"], "cell": [[3.688999, 0.0, 0.0], [-1.844499, 3.194767, 0.0], [0.0, 0.0, 16.65252]], "positions": [[-0.0, 2.129845, 7.0], [-0.0, 0.0, 8.32626], [1.844499, 1.064922, 9.65252]]}}, "second": {"name": "GaS", "formula": "GaS", "structure_type": "like GaSe, with pairs of bonded cations", "edges_against_the_facing_vacuum_eV": {"r2SCAN": {"valence": -6.477, "conduction": -3.628}, "HSE06": {"valence": -6.811, "conduction": -3.51}, "HSE06_with_spin_orbit_shift": {"valence": -6.807, "conduction": -3.509}}, "edges_in_this_cell's_zone": ["0.34 Å⁻¹ from Γ", "M"], "gap_eV": 3.297, "least_direct_gap_eV": 3.82, "vacuum_rise_from_far_to_facing_side_eV": 0.0, "before_relaxing": {"symbols": ["S", "Ga", "Ga", "S"], "cell": [[3.4958, 0.0, 0.0], [-1.7479, 3.027452, 0.0], [0.0, 0.0, 18.517846]], "positions": [[0.0, 2.018301, 7.0], [0.0, 0.0, 8.038923], [0.0, 0.0, 10.478923], [0.0, 2.018301, 11.517846]]}, "relaxed": {"symbols": ["S", "Ga", "Ga", "S"], "cell": [[3.574396, 0.0, 0.0], [-1.787198, 3.095518, 0.0], [0.0, 0.0, 18.595889]], "positions": [[-0.0, 2.063679, 7.0], [-0.0, 0.0, 8.078039], [-0.0, 0.0, 10.51785], [-0.0, 2.063679, 11.595889]]}}, "alignment": "type I, with both carriers lowest in PtSe₂", "barriers_from_first_into_second_eV": {"electron": 0.567, "hole": 0.99}, "stack": {"principal_strains": [[-0.0154, -0.0154], [0.0162, 0.0162]], "spacing_A": 3.499, "rigid_binding_meV_per_A2": 13.14, "rise_of_second_sheet_by_the_dipole_eV": -0.079, "before_relaxing": {"symbols": ["Se", "Pt", "Se", "Se", "Pt", "Se", "Se", "Pt", "Se", "Se", "Pt", "Se", "Se", "Pt", "Se", "Se", "Pt", "Se", "Se", "Pt", "Se", "S", "Ga", "Ga", "S", "S", "Ga", "Ga", "S", "S", "Ga", "Ga", "S", "S", "Ga", "Ga", "S", "S", "Ga", "Ga", "S", "S", "Ga", "Ga", "S", "S", "Ga", "Ga", "S"], "cell": [[9.609765, 0.0, 0.0], [-4.804883, 8.3223, 0.0], [0.0, 0.0, 24.587409]], "positions": [[4.11847, 0.7926, 7.0], [6.177706, 1.1889, 8.32626], [4.804883, 2.774099, 9.65252], [3.432059, 4.3593, 7.0], [5.491294, 4.7556, 8.32626], [4.118471, 6.3408, 9.65252], [0.686411, 1.9815, 7.0], [2.745647, 2.3778, 8.32626], [1.372824, 3.962999, 9.65252], [2.745647, 7.926, 7.0], [0.0, 0.0, 8.32626], [8.236942, 1.585199, 9.65252], [-0.0, 5.5482, 7.0], [2.059235, 5.9445, 8.32626], [0.686412, 7.5297, 9.65252], [6.864117, 3.1704, 7.0], [-0.686412, 3.5667, 8.32626], [-2.059235, 5.1519, 9.65252], [-3.432059, 6.7371, 7.0], [-1.372824, 7.1334, 8.32626], [2.059236, 0.396299, 9.65252], [5.801294, 0.9626, 17.587409], [7.174118, 2.5478, 16.50937], [7.174118, 2.5478, 14.069559], [5.801294, 0.9626, 12.99152], [3.055647, 3.3404, 17.587409], [4.428471, 4.9256, 16.50937], [4.428471, 4.9256, 14.069559], [3.055647, 3.3404, 12.99152], [-2.435648, 8.096, 17.587409], [3.742059, 1.3589, 16.50937], [3.742059, 1.3589, 14.069559], [-2.435648, 8.096, 12.99152], [0.31, 5.7182, 17.587409], [1.682823, 7.3034, 16.50937], [1.682823, 7.3034, 14.069559], [0.31, 5.7182, 12.99152], [-0.376412, 2.1515, 17.587409], [0.996412, 3.7367, 16.50937], [0.996412, 3.7367, 14.069559], [-0.376412, 2.1515, 12.99152], [3.742059, 6.9071, 17.587409], [0.31, 0.17, 16.50937], [0.31, 0.17, 14.069559], [3.742059, 6.9071, 12.99152], [6.487706, 4.5293, 17.587409], [-1.749235, 6.1145, 16.50937], [-1.749235, 6.1145, 14.069559], [6.487706, 4.5293, 12.99152]]}, "relaxed": {"symbols": ["Se", "Pt", "Se", "Se", "Pt", "Se", "Se", "Pt", "Se", "Se", "Pt", "Se", "Se", "Pt", "Se", "Se", "Pt", "Se", "Se", "Pt", "Se", "S", "Ga", "Ga", "S", "S", "Ga", "Ga", "S", "S", "Ga", "Ga", "S", "S", "Ga", "Ga", "S", "S", "Ga", "Ga", "S", "S", "Ga", "Ga", "S", "S", "Ga", "Ga", "S"], "cell": [[9.609765, 0.0, 0.0], [-4.804883, 8.3223, 0.0], [0.0, 0.0, 24.763482]], "positions": [[4.115638, 0.794629, 7.0], [6.175648, 1.18821, 8.360288], [4.807226, 2.77363, 9.722657], [3.433129, 4.362717, 7.002594], [5.494212, 4.754078, 8.359207], [4.124745, 6.334535, 9.709962], [0.685263, 1.984265, 7.003016], [2.745436, 2.38111, 8.361002], [1.371477, 3.961588, 9.726469], [2.74186, 7.922428, 7.001511], [-0.000989, -0.000175, 8.356333], [8.228098, 1.579884, 9.717072], [-0.000684, 5.547396, 7.005889], [2.058193, 5.943572, 8.364674], [0.686034, 7.53218, 9.724091], [6.867417, 3.167425, 7.000541], [-0.686511, 3.565785, 8.365024], [-2.055937, 5.155581, 9.720033], [-3.429718, 6.737418, 7.001784], [-1.372825, 7.134867, 8.361899], [2.055153, 0.404917, 9.709592], [5.803094, 0.963367, 17.759889], [7.170031, 2.552842, 16.709014], [7.169978, 2.551249, 14.265709], [5.805494, 0.964845, 13.205054], [3.059453, 3.336233, 17.75763], [4.430264, 4.92581, 16.710108], [4.429497, 4.923734, 14.26921], [3.056932, 3.337619, 13.214563], [-2.437808, 8.091928, 17.756548], [3.744152, 1.348829, 16.709738], [3.746573, 1.350931, 14.267026], [-2.435133, 8.085641, 13.2301], [0.311976, 5.721407, 17.763482], [1.682112, 7.306947, 16.704494], [1.676875, 7.309151, 14.263363], [0.310862, 5.716016, 13.208412], [-0.378054, 2.156121, 17.756523], [1.002249, 3.741581, 16.713291], [1.003245, 3.742081, 14.27203], [-0.369681, 2.157562, 13.220439], [3.738677, 6.905864, 17.760702], [0.301876, 0.170817, 16.713193], [0.303275, 0.173296, 14.274181], [3.738326, 6.911832, 13.2272], [6.486519, 4.529646, 17.76198], [-1.745288, 6.109447, 16.710344], [-1.744206, 6.106155, 14.270342], [6.483258, 4.530008, 13.214881]]}}, "notes_on_the_results": {"warnings": ["One barrier is too near zero for this method to settle the type of alignment."]}, "run_times": ["r²SCAN+rVV10 relaxation of a free sheet in VASP, on 9×9 k-points, 2 runs (3 to 4 atoms): 258 to 364 s each on 16 vCPUs (AMD EPYC, Intel Xeon).", "r²SCAN and HSE06 bands of a free sheet in VASP, on 12×12 k-points (3 atoms): 101 s on 16 vCPUs (AMD EPYC).", "r²SCAN bands of a free sheet with spin–orbit coupling in VASP, on 24×24 k-points (3 atoms): 111 s on 16 vCPUs (AMD EPYC).", "r²SCAN and HSE06 bands of a free sheet in VASP, on 18×18 k-points (4 atoms): 616 s on 16 vCPUs (AMD EPYC).", "r²SCAN bands of a free sheet with spin–orbit coupling in VASP, on 36×36 k-points (4 atoms): 1,015 s on 16 vCPUs (AMD EPYC).", "r²SCAN+rVV10 search for the stack's spacing in VASP, on 3×3 k-points (49 atoms): 2,228 s on 16 vCPUs (AMD EPYC).", "r²SCAN+rVV10 relaxation of the stack in VASP, on 3×3 k-points (49 atoms): 1,389 s on 16 vCPUs (AMD EPYC).", "r²SCAN+rVV10 energy and dipole of the stack in VASP, on 3×3 k-points (49 atoms): 598 s on 16 vCPUs (AMD EPYC).", "r²SCAN+rVV10 energy and dipole of the stack's lower sheet in VASP, on 3×3 k-points (21 atoms): 372 s on 16 vCPUs (AMD EPYC).", "r²SCAN+rVV10 energy and dipole of the stack's upper sheet in VASP, on 3×3 k-points (28 atoms): 411 s on 16 vCPUs (AMD EPYC)."]}